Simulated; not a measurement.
{"series": "Si in place of the In on the dangling bonds in a stack of Al₂O₃ on In-terminated InP(001)", "what_changes": "the site", "about": "These values are gathered from the members' own records, and the series may have further members that aren't given here. A pair of members is compared in the methods that have both. The methods disagree on it if two put it in opposite orders, each by more than any stated margin, and it's otherwise too close to tell if one is within that margin. Signs are counted likewise. A percentage is null where the mean size is within the margin. Agreement between methods doesn't show that they're right.", "quantities": [{"quantity": "the energy that passivation takes up, in eV, with atoms exchanged with their elements and the Fermi level at mid-gap in InP", "methods_and_checks": ["Plane-wave PAW DFT, with waves that fade out about a cutoff of 510 eV and end at 561, the one k-point (¼, ¼, ¼) and 0.01 eV of Gaussian smearing. The meta-GGA r²SCAN and the screened hybrid HSE06 each relaxed all the atoms, at a fixed lattice. The learned potential PET-MAD proposed the forms. Each defect is in its lowest held charge, and a group such as OH is whole unless a note says otherwise. A layer's band edges are calculated apart, in the same functional on a k-mesh, and lined up by the potential at its inner atoms. They are the bulk material's, and lack a thin layer's confinement, though a monolayer's are those of the lone sheet. A crystal's have r²SCAN's shift from spin–orbit coupling, which nothing else has, and a glass's lie in the tails of its bands. Against 10 measured activation energies of H₂'s reaction with dangling bonds and of the H's loss, with zero-point terms, HSE06 was 0.35 eV off on average (16% of their size). That missed our marks, but beat predicting no change between like cases. The others' mean misses were: HISS 0.36 eV (17%), r²SCAN 0.39 eV (18%). At the Si and Ge of a channel, its barriers counted from H₂ in the gas were on average 0.33 eV too low (21%), and its energies to free an H atom 0.48 eV too high (18%). Some of the measured barriers count from H₂ dissolved in the oxide, which could move that first error by 0.1 eV (6%) either way. Those are all in Si, SiGe, SiC or SiO₂, and no other material's, passivant's or step's energy was checked. r²SCAN's anharmonic X–H stretches were on average 2.6% from 12 measured ones, some of them on free surfaces. That failed our check, as it did no better between like cases than predicting no change. Against 10 measured levels of dangling bonds at Si and SiC under SiO₂, HSE06 was 0.58 eV off on average (28% of the gap). That failed our check, as it did no better between like cases than predicting no change. On Si its +1/0 levels were on average 0.31 eV too low (28%), and its 0/−1 levels 0.13 eV too high (12%). On SiC those of a C adatom over a second-layer C, which may not be the measured centre, were 2.01 eV too high (62%). Against 46 measured levels of main-group defects in bulk crystals, placed in the middle of such stacks' channels, HSE06 gave a value for 43, and was 0.13 eV off on average (7% of the gap). That missed our marks, but beat predicting no change between like cases. Against 24 measured levels of transition metals placed likewise, HSE06 was 0.18 eV off on average (13% of the gap). That passed our check. Against 9 measured levels in insulators, which are less surely assigned, HSE06 gave a value for 7, and was 0.54 eV off on average (8% of the insulator's calculated gap), mostly too low. That missed our marks, but beat predicting no change between like cases. Against 36 measured valence offsets at insulators, HSE06 was 0.73 eV off on average (36% of their size), mostly too low. That missed our marks, but beat predicting no change between like cases. HSE06's isotropic hyperfine couplings were a median of 22% from 9 measured ones. That missed our marks, but beat predicting no change between like cases. For Al₂O₃ on In-terminated InP(001), the HSE06 barrier for electrons from the valence edge of InP into amorphous Al₂O₃, as a mean over its interfaces, is 0.16 eV (4%) over the median of 2 laboratories' measurements, which span 0.6 eV. On Al₂O₃ on In-terminated InP(001): The disorder of so small a cell leaves a built-in field of about 0.5 V/nm in the film, in HSE06, which shifts its levels with depth."], "members": [{"member": "a dangling bond on In, backed by two P and one O, at H114, 0.4 Å into the InP from interface 1, the upper cation-terminated (001) face of InP under Al₂O₃", "note": "At mid-gap HSE06 has the charge +1 when bare, and +2 with the passivant. Bare: In HSE06's charge +1 the stack has rebonded well beyond the defect, and an atom over 5 Å away has moved by over 1 Å. Its energy and levels include that rearrangement. With the passivant: In HSE06's charge +2 the stack has rebonded well beyond the defect, and an atom over 5 Å away has moved by over 1 Å. Its energy and levels include that rearrangement."}, {"member": "a dangling bond on In, backed by two P and one O, at H122, 0.3 Å into the InP from interface 2, the lower cation-terminated (001) face of InP under Al₂O₃", "note": "At mid-gap HSE06 has the charge +1 when bare, and +2 with the passivant. Bare: In HSE06's charge +1 every held start rebonded, so that the defect left the site at which it was made, or spread into the glass. A level to a charge that stayed includes that rearrangement, which needn't be undone when the carrier returns. With the passivant: In HSE06's charge −2 every held start rebonded, so that the defect left the site at which it was made, or spread into the glass. A level to a charge that stayed includes that rearrangement, which needn't be undone when the carrier returns.", "HSE06": -0.17, "HISS": -0.07, "r²SCAN": -0.05}]}, {"quantity": "the level +2/+1 with the passivant, in eV over the valence edge of InP", "methods_and_checks": ["Plane-wave PAW DFT, with waves that fade out about a cutoff of 510 eV and end at 561, the one k-point (¼, ¼, ¼) and 0.01 eV of Gaussian smearing. The meta-GGA r²SCAN and the screened hybrid HSE06 each relaxed all the atoms, at a fixed lattice. The learned potential PET-MAD proposed the forms. Each defect is in its lowest held charge, and a group such as OH is whole unless a note says otherwise. A layer's band edges are calculated apart, in the same functional on a k-mesh, and lined up by the potential at its inner atoms. They are the bulk material's, and lack a thin layer's confinement, though a monolayer's are those of the lone sheet. A crystal's have r²SCAN's shift from spin–orbit coupling, which nothing else has, and a glass's lie in the tails of its bands. Against 10 measured activation energies of H₂'s reaction with dangling bonds and of the H's loss, with zero-point terms, HSE06 was 0.35 eV off on average (16% of their size). That missed our marks, but beat predicting no change between like cases. The others' mean misses were: HISS 0.36 eV (17%), r²SCAN 0.39 eV (18%). At the Si and Ge of a channel, its barriers counted from H₂ in the gas were on average 0.33 eV too low (21%), and its energies to free an H atom 0.48 eV too high (18%). Some of the measured barriers count from H₂ dissolved in the oxide, which could move that first error by 0.1 eV (6%) either way. Those are all in Si, SiGe, SiC or SiO₂, and no other material's, passivant's or step's energy was checked. r²SCAN's anharmonic X–H stretches were on average 2.6% from 12 measured ones, some of them on free surfaces. That failed our check, as it did no better between like cases than predicting no change. Against 10 measured levels of dangling bonds at Si and SiC under SiO₂, HSE06 was 0.58 eV off on average (28% of the gap). That failed our check, as it did no better between like cases than predicting no change. On Si its +1/0 levels were on average 0.31 eV too low (28%), and its 0/−1 levels 0.13 eV too high (12%). On SiC those of a C adatom over a second-layer C, which may not be the measured centre, were 2.01 eV too high (62%). Against 46 measured levels of main-group defects in bulk crystals, placed in the middle of such stacks' channels, HSE06 gave a value for 43, and was 0.13 eV off on average (7% of the gap). That missed our marks, but beat predicting no change between like cases. Against 24 measured levels of transition metals placed likewise, HSE06 was 0.18 eV off on average (13% of the gap). That passed our check. Against 9 measured levels in insulators, which are less surely assigned, HSE06 gave a value for 7, and was 0.54 eV off on average (8% of the insulator's calculated gap), mostly too low. That missed our marks, but beat predicting no change between like cases. Against 36 measured valence offsets at insulators, HSE06 was 0.73 eV off on average (36% of their size), mostly too low. That missed our marks, but beat predicting no change between like cases. HSE06's isotropic hyperfine couplings were a median of 22% from 9 measured ones. That missed our marks, but beat predicting no change between like cases. For Al₂O₃ on In-terminated InP(001), the HSE06 barrier for electrons from the valence edge of InP into amorphous Al₂O₃, as a mean over its interfaces, is 0.16 eV (4%) over the median of 2 laboratories' measurements, which span 0.6 eV. On Al₂O₃ on In-terminated InP(001): The disorder of so small a cell leaves a built-in field of about 0.5 V/nm in the film, in HSE06, which shifts its levels with depth."], "members": [{"member": "a dangling bond on In, backed by two P and one O, at H114, 0.4 Å into the InP from interface 1, the upper cation-terminated (001) face of InP under Al₂O₃", "note": "Bare: In HSE06's charge +1 the stack has rebonded well beyond the defect, and an atom over 5 Å away has moved by over 1 Å. Its energy and levels include that rearrangement. With the passivant: In HSE06's charge +2 the stack has rebonded well beyond the defect, and an atom over 5 Å away has moved by over 1 Å. Its energy and levels include that rearrangement."}, {"member": "a dangling bond on In, backed by two P and one O, at H122, 0.3 Å into the InP from interface 2, the lower cation-terminated (001) face of InP under Al₂O₃", "note": "Bare: In HSE06's charge +1 every held start rebonded, so that the defect left the site at which it was made, or spread into the glass. A level to a charge that stayed includes that rearrangement, which needn't be undone when the carrier returns. With the passivant: In HSE06's charge −2 every held start rebonded, so that the defect left the site at which it was made, or spread into the glass. A level to a charge that stayed includes that rearrangement, which needn't be undone when the carrier returns.", "HISS": 0.84, "r²SCAN": 0.44}]}, {"quantity": "the level +1/0 with the passivant, in eV over the valence edge of InP", "methods_and_checks": ["Plane-wave PAW DFT, with waves that fade out about a cutoff of 510 eV and end at 561, the one k-point (¼, ¼, ¼) and 0.01 eV of Gaussian smearing. The meta-GGA r²SCAN and the screened hybrid HSE06 each relaxed all the atoms, at a fixed lattice. The learned potential PET-MAD proposed the forms. Each defect is in its lowest held charge, and a group such as OH is whole unless a note says otherwise. A layer's band edges are calculated apart, in the same functional on a k-mesh, and lined up by the potential at its inner atoms. They are the bulk material's, and lack a thin layer's confinement, though a monolayer's are those of the lone sheet. A crystal's have r²SCAN's shift from spin–orbit coupling, which nothing else has, and a glass's lie in the tails of its bands. Against 10 measured activation energies of H₂'s reaction with dangling bonds and of the H's loss, with zero-point terms, HSE06 was 0.35 eV off on average (16% of their size). That missed our marks, but beat predicting no change between like cases. The others' mean misses were: HISS 0.36 eV (17%), r²SCAN 0.39 eV (18%). At the Si and Ge of a channel, its barriers counted from H₂ in the gas were on average 0.33 eV too low (21%), and its energies to free an H atom 0.48 eV too high (18%). Some of the measured barriers count from H₂ dissolved in the oxide, which could move that first error by 0.1 eV (6%) either way. Those are all in Si, SiGe, SiC or SiO₂, and no other material's, passivant's or step's energy was checked. r²SCAN's anharmonic X–H stretches were on average 2.6% from 12 measured ones, some of them on free surfaces. That failed our check, as it did no better between like cases than predicting no change. Against 10 measured levels of dangling bonds at Si and SiC under SiO₂, HSE06 was 0.58 eV off on average (28% of the gap). That failed our check, as it did no better between like cases than predicting no change. On Si its +1/0 levels were on average 0.31 eV too low (28%), and its 0/−1 levels 0.13 eV too high (12%). On SiC those of a C adatom over a second-layer C, which may not be the measured centre, were 2.01 eV too high (62%). Against 46 measured levels of main-group defects in bulk crystals, placed in the middle of such stacks' channels, HSE06 gave a value for 43, and was 0.13 eV off on average (7% of the gap). That missed our marks, but beat predicting no change between like cases. Against 24 measured levels of transition metals placed likewise, HSE06 was 0.18 eV off on average (13% of the gap). That passed our check. Against 9 measured levels in insulators, which are less surely assigned, HSE06 gave a value for 7, and was 0.54 eV off on average (8% of the insulator's calculated gap), mostly too low. That missed our marks, but beat predicting no change between like cases. Against 36 measured valence offsets at insulators, HSE06 was 0.73 eV off on average (36% of their size), mostly too low. That missed our marks, but beat predicting no change between like cases. HSE06's isotropic hyperfine couplings were a median of 22% from 9 measured ones. That missed our marks, but beat predicting no change between like cases. For Al₂O₃ on In-terminated InP(001), the HSE06 barrier for electrons from the valence edge of InP into amorphous Al₂O₃, as a mean over its interfaces, is 0.16 eV (4%) over the median of 2 laboratories' measurements, which span 0.6 eV. On Al₂O₃ on In-terminated InP(001): The disorder of so small a cell leaves a built-in field of about 0.5 V/nm in the film, in HSE06, which shifts its levels with depth."], "members": [{"member": "a dangling bond on In, backed by two P and one O, at H114, 0.4 Å into the InP from interface 1, the upper cation-terminated (001) face of InP under Al₂O₃", "note": "Bare: In HSE06's charge +1 the stack has rebonded well beyond the defect, and an atom over 5 Å away has moved by over 1 Å. Its energy and levels include that rearrangement. With the passivant: In HSE06's charge +2 the stack has rebonded well beyond the defect, and an atom over 5 Å away has moved by over 1 Å. Its energy and levels include that rearrangement.", "HSE06": 0.84, "HISS": 1.08, "TASK": 0.9, "r²SCAN": 0.65}, {"member": "a dangling bond on In, backed by two P and one O, at H122, 0.3 Å into the InP from interface 2, the lower cation-terminated (001) face of InP under Al₂O₃", "note": "Bare: In HSE06's charge +1 every held start rebonded, so that the defect left the site at which it was made, or spread into the glass. A level to a charge that stayed includes that rearrangement, which needn't be undone when the carrier returns. With the passivant: In HSE06's charge −2 every held start rebonded, so that the defect left the site at which it was made, or spread into the glass. A level to a charge that stayed includes that rearrangement, which needn't be undone when the carrier returns.", "HSE06": 1.15, "HISS": 1.46, "TASK": 1.18, "r²SCAN": 0.93}], "agreement": {"margin": 0.05, "HISS against HSE06": {"on_each_member's_sign": {"agree": 2, "disagree": 0}, "on_each_pair's_order": {"agree": 1, "disagree": 0}, "mean_difference": 0.275, "mean_absolute_difference_as_percent_of_the_mean_size": 27.6, "mean_absolute_difference_in_changes_between_members_as_percent_of_their_mean_size": 22.6}, "TASK against HSE06": {"on_each_member's_sign": {"agree": 2, "disagree": 0}, "on_each_pair's_order": {"agree": 1, "disagree": 0}, "mean_difference": 0.045, "mean_absolute_difference_as_percent_of_the_mean_size": 4.5, "mean_absolute_difference_in_changes_between_members_as_percent_of_their_mean_size": 9.7}, "r²SCAN against HSE06": {"on_each_member's_sign": {"agree": 2, "disagree": 0}, "on_each_pair's_order": {"agree": 1, "disagree": 0}, "mean_difference": -0.205, "mean_absolute_difference_as_percent_of_the_mean_size": 20.6, "mean_absolute_difference_in_changes_between_members_as_percent_of_their_mean_size": 9.7}}}, {"quantity": "the level 0/−1 with the passivant, in eV over the valence edge of InP", "methods_and_checks": ["Plane-wave PAW DFT, with waves that fade out about a cutoff of 510 eV and end at 561, the one k-point (¼, ¼, ¼) and 0.01 eV of Gaussian smearing. The meta-GGA r²SCAN and the screened hybrid HSE06 each relaxed all the atoms, at a fixed lattice. The learned potential PET-MAD proposed the forms. Each defect is in its lowest held charge, and a group such as OH is whole unless a note says otherwise. A layer's band edges are calculated apart, in the same functional on a k-mesh, and lined up by the potential at its inner atoms. They are the bulk material's, and lack a thin layer's confinement, though a monolayer's are those of the lone sheet. A crystal's have r²SCAN's shift from spin–orbit coupling, which nothing else has, and a glass's lie in the tails of its bands. Against 10 measured activation energies of H₂'s reaction with dangling bonds and of the H's loss, with zero-point terms, HSE06 was 0.35 eV off on average (16% of their size). That missed our marks, but beat predicting no change between like cases. The others' mean misses were: HISS 0.36 eV (17%), r²SCAN 0.39 eV (18%). At the Si and Ge of a channel, its barriers counted from H₂ in the gas were on average 0.33 eV too low (21%), and its energies to free an H atom 0.48 eV too high (18%). Some of the measured barriers count from H₂ dissolved in the oxide, which could move that first error by 0.1 eV (6%) either way. Those are all in Si, SiGe, SiC or SiO₂, and no other material's, passivant's or step's energy was checked. r²SCAN's anharmonic X–H stretches were on average 2.6% from 12 measured ones, some of them on free surfaces. That failed our check, as it did no better between like cases than predicting no change. Against 10 measured levels of dangling bonds at Si and SiC under SiO₂, HSE06 was 0.58 eV off on average (28% of the gap). That failed our check, as it did no better between like cases than predicting no change. On Si its +1/0 levels were on average 0.31 eV too low (28%), and its 0/−1 levels 0.13 eV too high (12%). On SiC those of a C adatom over a second-layer C, which may not be the measured centre, were 2.01 eV too high (62%). Against 46 measured levels of main-group defects in bulk crystals, placed in the middle of such stacks' channels, HSE06 gave a value for 43, and was 0.13 eV off on average (7% of the gap). That missed our marks, but beat predicting no change between like cases. Against 24 measured levels of transition metals placed likewise, HSE06 was 0.18 eV off on average (13% of the gap). That passed our check. Against 9 measured levels in insulators, which are less surely assigned, HSE06 gave a value for 7, and was 0.54 eV off on average (8% of the insulator's calculated gap), mostly too low. That missed our marks, but beat predicting no change between like cases. Against 36 measured valence offsets at insulators, HSE06 was 0.73 eV off on average (36% of their size), mostly too low. That missed our marks, but beat predicting no change between like cases. HSE06's isotropic hyperfine couplings were a median of 22% from 9 measured ones. That missed our marks, but beat predicting no change between like cases. For Al₂O₃ on In-terminated InP(001), the HSE06 barrier for electrons from the valence edge of InP into amorphous Al₂O₃, as a mean over its interfaces, is 0.16 eV (4%) over the median of 2 laboratories' measurements, which span 0.6 eV. On Al₂O₃ on In-terminated InP(001): The disorder of so small a cell leaves a built-in field of about 0.5 V/nm in the film, in HSE06, which shifts its levels with depth."], "members": [{"member": "a dangling bond on In, backed by two P and one O, at H114, 0.4 Å into the InP from interface 1, the upper cation-terminated (001) face of InP under Al₂O₃", "note": "In HSE06 these two charges are never the lowest together. Bare: In HSE06's charge +1 the stack has rebonded well beyond the defect, and an atom over 5 Å away has moved by over 1 Å. Its energy and levels include that rearrangement. With the passivant: In HSE06's charge +2 the stack has rebonded well beyond the defect, and an atom over 5 Å away has moved by over 1 Å. Its energy and levels include that rearrangement.", "HSE06": 1.84, "HISS": 2.05, "TASK": 1.68, "r²SCAN": 1.56}, {"member": "a dangling bond on In, backed by two P and one O, at H122, 0.3 Å into the InP from interface 2, the lower cation-terminated (001) face of InP under Al₂O₃", "note": "In HSE06 these two charges are never the lowest together. Bare: In HSE06's charge +1 every held start rebonded, so that the defect left the site at which it was made, or spread into the glass. A level to a charge that stayed includes that rearrangement, which needn't be undone when the carrier returns. With the passivant: In HSE06's charge −2 every held start rebonded, so that the defect left the site at which it was made, or spread into the glass. A level to a charge that stayed includes that rearrangement, which needn't be undone when the carrier returns.", "HSE06": 3.4, "HISS": 3.68, "TASK": 3.29, "r²SCAN": 2.96}], "agreement": {"margin": 0.05, "HISS against HSE06": {"on_each_member's_sign": {"agree": 2, "disagree": 0}, "on_each_pair's_order": {"agree": 1, "disagree": 0}, "mean_difference": 0.245, "mean_absolute_difference_as_percent_of_the_mean_size": 9.4, "mean_absolute_difference_in_changes_between_members_as_percent_of_their_mean_size": 4.5}, "TASK against HSE06": {"on_each_member's_sign": {"agree": 2, "disagree": 0}, "on_each_pair's_order": {"agree": 1, "disagree": 0}, "mean_difference": -0.135, "mean_absolute_difference_as_percent_of_the_mean_size": 5.2, "mean_absolute_difference_in_changes_between_members_as_percent_of_their_mean_size": 3.2}, "r²SCAN against HSE06": {"on_each_member's_sign": {"agree": 2, "disagree": 0}, "on_each_pair's_order": {"agree": 1, "disagree": 0}, "mean_difference": -0.36, "mean_absolute_difference_as_percent_of_the_mean_size": 13.7, "mean_absolute_difference_in_changes_between_members_as_percent_of_their_mean_size": 10.3}}}, {"quantity": "the level 0/−2 with the passivant, in eV over the valence edge of InP", "methods_and_checks": ["Plane-wave PAW DFT, with waves that fade out about a cutoff of 510 eV and end at 561, the one k-point (¼, ¼, ¼) and 0.01 eV of Gaussian smearing. The meta-GGA r²SCAN and the screened hybrid HSE06 each relaxed all the atoms, at a fixed lattice. The learned potential PET-MAD proposed the forms. Each defect is in its lowest held charge, and a group such as OH is whole unless a note says otherwise. A layer's band edges are calculated apart, in the same functional on a k-mesh, and lined up by the potential at its inner atoms. They are the bulk material's, and lack a thin layer's confinement, though a monolayer's are those of the lone sheet. A crystal's have r²SCAN's shift from spin–orbit coupling, which nothing else has, and a glass's lie in the tails of its bands. Against 10 measured activation energies of H₂'s reaction with dangling bonds and of the H's loss, with zero-point terms, HSE06 was 0.35 eV off on average (16% of their size). That missed our marks, but beat predicting no change between like cases. The others' mean misses were: HISS 0.36 eV (17%), r²SCAN 0.39 eV (18%). At the Si and Ge of a channel, its barriers counted from H₂ in the gas were on average 0.33 eV too low (21%), and its energies to free an H atom 0.48 eV too high (18%). Some of the measured barriers count from H₂ dissolved in the oxide, which could move that first error by 0.1 eV (6%) either way. Those are all in Si, SiGe, SiC or SiO₂, and no other material's, passivant's or step's energy was checked. r²SCAN's anharmonic X–H stretches were on average 2.6% from 12 measured ones, some of them on free surfaces. That failed our check, as it did no better between like cases than predicting no change. Against 10 measured levels of dangling bonds at Si and SiC under SiO₂, HSE06 was 0.58 eV off on average (28% of the gap). That failed our check, as it did no better between like cases than predicting no change. On Si its +1/0 levels were on average 0.31 eV too low (28%), and its 0/−1 levels 0.13 eV too high (12%). On SiC those of a C adatom over a second-layer C, which may not be the measured centre, were 2.01 eV too high (62%). Against 46 measured levels of main-group defects in bulk crystals, placed in the middle of such stacks' channels, HSE06 gave a value for 43, and was 0.13 eV off on average (7% of the gap). That missed our marks, but beat predicting no change between like cases. Against 24 measured levels of transition metals placed likewise, HSE06 was 0.18 eV off on average (13% of the gap). That passed our check. Against 9 measured levels in insulators, which are less surely assigned, HSE06 gave a value for 7, and was 0.54 eV off on average (8% of the insulator's calculated gap), mostly too low. That missed our marks, but beat predicting no change between like cases. Against 36 measured valence offsets at insulators, HSE06 was 0.73 eV off on average (36% of their size), mostly too low. That missed our marks, but beat predicting no change between like cases. HSE06's isotropic hyperfine couplings were a median of 22% from 9 measured ones. That missed our marks, but beat predicting no change between like cases. For Al₂O₃ on In-terminated InP(001), the HSE06 barrier for electrons from the valence edge of InP into amorphous Al₂O₃, as a mean over its interfaces, is 0.16 eV (4%) over the median of 2 laboratories' measurements, which span 0.6 eV. On Al₂O₃ on In-terminated InP(001): The disorder of so small a cell leaves a built-in field of about 0.5 V/nm in the film, in HSE06, which shifts its levels with depth."], "members": [{"member": "a dangling bond on In, backed by two P and one O, at H114, 0.4 Å into the InP from interface 1, the upper cation-terminated (001) face of InP under Al₂O₃", "note": "Bare: In HSE06's charge +1 the stack has rebonded well beyond the defect, and an atom over 5 Å away has moved by over 1 Å. Its energy and levels include that rearrangement. With the passivant: In HSE06's charge +2 the stack has rebonded well beyond the defect, and an atom over 5 Å away has moved by over 1 Å. Its energy and levels include that rearrangement.", "HSE06": 1.81, "HISS": 2.05, "TASK": 1.76, "r²SCAN": 1.59}, {"member": "a dangling bond on In, backed by two P and one O, at H122, 0.3 Å into the InP from interface 2, the lower cation-terminated (001) face of InP under Al₂O₃", "note": "Bare: In HSE06's charge +1 every held start rebonded, so that the defect left the site at which it was made, or spread into the glass. A level to a charge that stayed includes that rearrangement, which needn't be undone when the carrier returns. With the passivant: In HSE06's charge −2 every held start rebonded, so that the defect left the site at which it was made, or spread into the glass. A level to a charge that stayed includes that rearrangement, which needn't be undone when the carrier returns.", "HSE06": 2.65, "HISS": 2.97, "TASK": 2.53, "r²SCAN": 2.28}], "agreement": {"margin": 0.05, "HISS against HSE06": {"on_each_member's_sign": {"agree": 2, "disagree": 0}, "on_each_pair's_order": {"agree": 1, "disagree": 0}, "mean_difference": 0.28, "mean_absolute_difference_as_percent_of_the_mean_size": 12.6, "mean_absolute_difference_in_changes_between_members_as_percent_of_their_mean_size": 9.5}, "TASK against HSE06": {"on_each_member's_sign": {"agree": 2, "disagree": 0}, "on_each_pair's_order": {"agree": 1, "disagree": 0}, "mean_difference": -0.085, "mean_absolute_difference_as_percent_of_the_mean_size": 3.8, "mean_absolute_difference_in_changes_between_members_as_percent_of_their_mean_size": 8.3}, "r²SCAN against HSE06": {"on_each_member's_sign": {"agree": 2, "disagree": 0}, "on_each_pair's_order": {"agree": 1, "disagree": 0}, "mean_difference": -0.295, "mean_absolute_difference_as_percent_of_the_mean_size": 13.2, "mean_absolute_difference_in_changes_between_members_as_percent_of_their_mean_size": 17.9}}}, {"quantity": "the level −1/−2 with the passivant, in eV over the valence edge of InP", "methods_and_checks": ["Plane-wave PAW DFT, with waves that fade out about a cutoff of 510 eV and end at 561, the one k-point (¼, ¼, ¼) and 0.01 eV of Gaussian smearing. The meta-GGA r²SCAN and the screened hybrid HSE06 each relaxed all the atoms, at a fixed lattice. The learned potential PET-MAD proposed the forms. Each defect is in its lowest held charge, and a group such as OH is whole unless a note says otherwise. A layer's band edges are calculated apart, in the same functional on a k-mesh, and lined up by the potential at its inner atoms. They are the bulk material's, and lack a thin layer's confinement, though a monolayer's are those of the lone sheet. A crystal's have r²SCAN's shift from spin–orbit coupling, which nothing else has, and a glass's lie in the tails of its bands. Against 10 measured activation energies of H₂'s reaction with dangling bonds and of the H's loss, with zero-point terms, HSE06 was 0.35 eV off on average (16% of their size). That missed our marks, but beat predicting no change between like cases. The others' mean misses were: HISS 0.36 eV (17%), r²SCAN 0.39 eV (18%). At the Si and Ge of a channel, its barriers counted from H₂ in the gas were on average 0.33 eV too low (21%), and its energies to free an H atom 0.48 eV too high (18%). Some of the measured barriers count from H₂ dissolved in the oxide, which could move that first error by 0.1 eV (6%) either way. Those are all in Si, SiGe, SiC or SiO₂, and no other material's, passivant's or step's energy was checked. r²SCAN's anharmonic X–H stretches were on average 2.6% from 12 measured ones, some of them on free surfaces. That failed our check, as it did no better between like cases than predicting no change. Against 10 measured levels of dangling bonds at Si and SiC under SiO₂, HSE06 was 0.58 eV off on average (28% of the gap). That failed our check, as it did no better between like cases than predicting no change. On Si its +1/0 levels were on average 0.31 eV too low (28%), and its 0/−1 levels 0.13 eV too high (12%). On SiC those of a C adatom over a second-layer C, which may not be the measured centre, were 2.01 eV too high (62%). Against 46 measured levels of main-group defects in bulk crystals, placed in the middle of such stacks' channels, HSE06 gave a value for 43, and was 0.13 eV off on average (7% of the gap). That missed our marks, but beat predicting no change between like cases. Against 24 measured levels of transition metals placed likewise, HSE06 was 0.18 eV off on average (13% of the gap). That passed our check. Against 9 measured levels in insulators, which are less surely assigned, HSE06 gave a value for 7, and was 0.54 eV off on average (8% of the insulator's calculated gap), mostly too low. That missed our marks, but beat predicting no change between like cases. Against 36 measured valence offsets at insulators, HSE06 was 0.73 eV off on average (36% of their size), mostly too low. That missed our marks, but beat predicting no change between like cases. HSE06's isotropic hyperfine couplings were a median of 22% from 9 measured ones. That missed our marks, but beat predicting no change between like cases. For Al₂O₃ on In-terminated InP(001), the HSE06 barrier for electrons from the valence edge of InP into amorphous Al₂O₃, as a mean over its interfaces, is 0.16 eV (4%) over the median of 2 laboratories' measurements, which span 0.6 eV. On Al₂O₃ on In-terminated InP(001): The disorder of so small a cell leaves a built-in field of about 0.5 V/nm in the film, in HSE06, which shifts its levels with depth."], "members": [{"member": "a dangling bond on In, backed by two P and one O, at H114, 0.4 Å into the InP from interface 1, the upper cation-terminated (001) face of InP under Al₂O₃", "note": "In HSE06 these two charges are never the lowest together. Bare: In HSE06's charge +1 the stack has rebonded well beyond the defect, and an atom over 5 Å away has moved by over 1 Å. Its energy and levels include that rearrangement. With the passivant: In HSE06's charge +2 the stack has rebonded well beyond the defect, and an atom over 5 Å away has moved by over 1 Å. Its energy and levels include that rearrangement.", "HSE06": 1.79, "HISS": 2.05, "TASK": 1.84, "r²SCAN": 1.62}, {"member": "a dangling bond on In, backed by two P and one O, at H122, 0.3 Å into the InP from interface 2, the lower cation-terminated (001) face of InP under Al₂O₃", "note": "In HSE06 these two charges are never the lowest together. Bare: In HSE06's charge +1 every held start rebonded, so that the defect left the site at which it was made, or spread into the glass. A level to a charge that stayed includes that rearrangement, which needn't be undone when the carrier returns. With the passivant: In HSE06's charge −2 every held start rebonded, so that the defect left the site at which it was made, or spread into the glass. A level to a charge that stayed includes that rearrangement, which needn't be undone when the carrier returns."}]}]}